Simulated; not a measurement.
{"material": "Fe₃Sn₂", "family": "compounds of solder joints and wire bonds", "design": {"compound": "Fe3Sn2", "pad": "Fe", "solder": "Sn"}, "method": "r²SCAN with PAW at 550 eV and 0.25 eV of Methfessel–Paxton smearing, on a k-mesh that stands for a block about 54 Å wide (80 Å for cells of up to eight atoms). The cell and atoms are relaxed within their starting symmetry, from a measured structure or a listed one that a learned potential may have relaxed. The elements and rivals were relaxed beforehand in the same way. Where a crystal has no moments and its bands overlap by under 0.4 eV, its gap is given too, in r²SCAN and HSE06, without spin–orbit coupling.", "check_against_measurements": {"summary": "For plain compounds the change of volume passed its check against diffraction, where differences between two missed by 1.6 percentage points (root mean square, 106 crystals), or 2.1 for those of Fe and Co (19). Differences in the heat missed calorimetry's by 11 kJ for each mole of atoms on 44 crystals, and by 9 on 8 of Fe and Co. Young's modulus was compared with measurements on 15, one of them calculated in another structure, while Fe₃Al, tried later, gave no value. The energy above rivals is unchecked.", "properties": {"change of volume": {"bar": "met", "least_change_taken_as_resolved": "2.2 percentage points"}, "heat of reaction": {"bar": "missed, with an error in a change of 11 kJ for each mole of atoms, against a bar of 8 and 27 for predicting no change", "least_change_taken_as_resolved": "11.1 kJ/mol of atoms"}, "Young's modulus": {"bar": "missed, with an error in a ratio of a factor of 1.33, against a bar of 1.22 and 1.58 for predicting no change", "least_change_taken_as_resolved": "34%"}}}, "no_result": "In r²SCAN at 0 K this ordered structure is unstable against a strain, so it has no modulus. The real compound may still be stable.", "run_times": ["r²SCAN relaxation of the cell, 4 runs (10 atoms): 92 to 359 s each on 16 vCPUs (AMD EPYC, Intel Xeon).", "r²SCAN relaxation in a strained cell, 6 runs (10 atoms): 325 to 751 s each on 16 vCPUs (AMD EPYC, Intel Xeon)."]}